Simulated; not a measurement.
{"material": "CaMg₂ on CdS(0001)", "family": "metallic compounds on III–V and II–VI semiconductors", "design": {"semiconductor": "CdS", "face": "(0001)", "contact": "CaMg2"}, "name": "CaMg₂ on CdS(0001)", "semiconductor": "CdS", "semiconductor_face": "(0001)", "contact": "CaMg2", "contact_structure": "relaxed from COD 4313238", "contact_space_group": "P6_3/mmc", "spin": "none, so any magnetic order is left out", "terminating_element": null, "segregated_element": null, "method": "Periodic cells of alternating semiconductor and contact, each with two interfaces and its own orientation of the contact, which takes the strain. The learned potential PET-MAD chose each cell's endings and arrangement. Our DFT code then relaxed all but the semiconductor's middle in r²SCAN (PAW, 480 eV). A barrier joins r²SCAN's Fermi level to the bulk's HSE06 band edges through the electrostatic potential in that middle, with spin–orbit coupling in the valence edge. It is the named face's, and the interface energy is the mean of that face's and the opposite one's. The interface energy is against the bulk semiconductor and the strained contact, whose strain energy is the learned potential's, at the chemical potentials given, which are in the middle of any range that is left free, and against the pure element for any added atoms. That with no reservoir has each cell at the potentials that favour it least, of those that the two crystals allow. A relaxation has settled once its forces are under 0.12 eV/Å and the next step promises under 0.03 eV, or once they are under 0.35 eV/Å and two steps have gained under 0.03 eV.", "check_against_measurements": {"summary": "This method failed its comparison with measurements on such contacts. Against 47 published barriers of cleanly laid contacts on III–V crystals, nearly all pure metals and two on an antimony-covered face, it was 0.30 eV off (root mean square), and 0.19 eV too low on average. The difference between two contacts on one crystal was 0.22 eV off, which is worse than the 0.17 eV of predicting none, though the difference between two semiconductors under one metal did beat that. These compounds, the ordered alloys and interface energies are unchecked. So these values are this method's, and aren't known to be a real contact's.", "properties": {}}, "notes": ["on this polar face the barrier is rough, as the potential's slope in the semiconductor's middle is followed in a straight line to the face", "every interface is clean and at 0 K; the search lets the outer 3 to 4 Å of each crystal mix, which for a reactive metal can take up most or all of the contact, as that may be only 11 Å thick", "the search is short and can miss the lowest arrangement, and the barriers have no image lowering or band bending", "the k-mesh is shifted to leave out the zone's centre, so states at a band's very edge aren't sampled; a negative barrier means that the Fermi level lies in the band, and its size is rough", "VASP supplied the band edges' small steps from the k-mesh to the true extrema, and the spin–orbit shift", "the search could add or remove outer atoms, so the element that meets the contact needn't be the one that usually ends this face", "the comparison with measurements above has no II–VI crystal; in a separate one, electron barriers on ZnS, ZnTe and CdTe were nearly 0.4 eV too low"], "caution": "Some of these results are doubtful; see the notes after them.", "electron_barrier_eV": -0.76, "hole_barrier_eV": 2.93, "hse06_band_gap_eV": 2.16, "interface_energy_J_per_m2": -2.39, "interface_energy_with_no_reservoir_J_per_m2": -1.66, "values_are": "means over the cells", "cells_without_a_result": 0, "barrier_standard_error_eV": 0.14, "barrier_standard_error_is": "from the 0.14 eV by which such a contact's cells usually scatter", "chemical_potentials_against_the_elements_eV": {"Cd": -0.81, "S": -0.81, "Ca": -0.2, "Mg": -0.1}, "cells": [{"contact_face": "(0001)", "contact_strains_percent": [2.3, 2.3], "area_angstrom2": 105.4, "formula": "Ca23Cd49Mg39S60", "electron_barrier_eV": -0.76, "hole_barrier_eV": 2.93, "interface_energy_J_per_m2": -2.39, "rough_electron_barrier_at_the_opposite_face_eV": -0.12, "depth_of_the_deepest_atom_whose_bonding_differs_from_the_bulks_angstrom": 4.1, "k_mesh": [4, 4, 1], "largest_force_eV_per_angstrom": 0.077, "relaxation_settled": true, "thickest_mixed_layer_angstrom": 6.4, "contact_atoms": 62, "contact_atoms_over_3.6_angstrom_from_the_semiconductors": 27, "structure_from_the_learned_potential": {"lattice_angstrom": [[-2.085, 10.835, 0.0], [-8.341, -7.223, 0.0], [-1.136, -4.105, 42.408]], "species": ["Mg", "Mg", "Mg", "Cd", "Mg", "Mg", "Mg", "Mg", "S", "Mg", "S", "S", "S", "S", "Mg", "Ca", "Ca", "Cd", "Mg", "Ca", "Mg", "Cd", "Mg", "S", "S", "S", "S", "Cd", "Cd", "Cd", "Cd", "Ca", "Ca", "S", "S", "S", "S", "S", "S", "S", "Cd", "Cd", "Cd", "Cd", "Cd", "Cd", "Cd", "S", "S", "S", "S", "S", "S", "S", "Cd", "Cd", "Cd", "Cd", "Cd", "Cd", "Cd", "S", "S", "S", "S", "S", "S", "S", "Cd", "Cd", "Cd", "Cd", "Cd", "Cd", "Cd", "S", "S", "S", "S", "S", "S", "S", "Cd", "Cd", "Cd", "Cd", "Cd", "Cd", "Cd", "S", "S", "S", "S", "S", "S", "S", "Cd", "Cd", "Cd", "Cd", "Cd", "Cd", "Cd", "S", "S", "S", "S", "S", "S", "S", "Cd", "Cd", "Cd", "Cd", "Cd", "Cd", "Cd", "Mg", "Ca", "S", "S", "Ca", "S", "S", "S", "S", "S", "Ca", "Mg", "Mg", "Ca", "Ca", "Ca", "S", "S", "Mg", "Mg", "Mg", "Mg", "Mg", "Mg", "Mg", "Mg", "Mg", "Ca", "Ca", "Ca", "Mg", "Mg", "Mg", "Ca", "Ca", "Ca", "Mg", "Mg", "Mg", "Mg", "Mg", "Mg", "Mg", "Mg", "Mg", "Ca", "Ca", "Ca", "Mg", "Mg", "Mg", "Ca", "Ca", "Ca"], "cartesian_positions_angstrom": [[-5.581, 0.72, -17.197], [-8.624, 0.224, -17.109], [-3.439, 6.564, -16.982], [-7.16, -4.746, -16.872], [-7.96, 3.14, -16.832], [-6.418, 5.89, -16.525], [-2.839, -1.306, -16.495], [-9.111, -2.856, -16.19], [-3.208, 4.174, -15.885], [-0.428, 0.464, -15.778], [-4.419, 0.205, -15.131], [-4.993, 7.424, -15.046], [-8.166, -0.858, -14.939], [-6.582, 3.69, -14.883], [-2.967, 2.138, -14.409], [-5.667, -2.278, -14.428], [-2.109, 8.1, -14.245], [-8.265, -4.606, -13.762], [-6.129, 1.334, -13.663], [-4.603, 5.04, -13.482], [-8.532, 4.011, -13.415], [-1.183, 0.143, -12.934], [-8.385, -0.984, -12.451], [-8.367, 1.755, -12.383], [-4.299, 2.51, -12.318], [-2.459, 6.234, -12.174], [-5.998, -0.891, -12.086], [-6.366, -4.274, -11.628], [-1.638, 3.409, -11.592], [-5.594, 7.22, -11.251], [-3.333, -0.712, -11.375], [-2.151, 8.458, -10.488], [-6.24, 1.362, -10.449], [-6.28, -3.659, -9.02], [-2.12, 10.814, -9.028], [-2.026, 3.61, -9.011], [-8.354, 0.086, -8.966], [-6.25, 3.633, -8.936], [-4.246, 0.072, -8.912], [-4.128, 7.304, -8.828], [-8.336, -4.855, -8.047], [-6.28, 6.026, -8.029], [-6.305, -1.3, -8.039], [-2.06, 5.95, -8.018], [-4.117, 2.551, -8.007], [-2.122, -1.075, -7.975], [-8.368, 2.581, -7.967], [-8.341, -4.816, -5.5], [-2.085, 6.019, -5.5], [-6.256, -1.204, -5.5], [-8.341, 2.408, -5.5], [-2.085, -1.204, -5.5], [-4.17, 2.408, -5.5], [-6.256, 6.019, -5.5], [-6.256, -3.612, -4.666], [-8.341, 0.0, -4.666], [-4.17, 0.0, -4.666], [-6.256, 3.612, -4.666], [0.0, 0.0, -4.666], [-2.085, 3.612, -4.666], [-4.17, 7.223, -4.666], [-6.256, -3.612, -2.112], [-8.341, 0.0, -2.112], [-4.17, 0.0, -2.112], [-6.256, 3.612, -2.112], [0.0, 0.0, -2.112], [-2.085, 3.612, -2.112], [-4.17, 7.223, -2.112], [-8.341, -4.816, -1.277], [-2.085, 6.019, -1.277], [-6.256, -1.204, -1.277], [-8.341, 2.408, -1.277], [-2.085, -1.204, -1.277], [-4.17, 2.408, -1.277], [-6.256, 6.019, -1.277], [-8.341, -4.816, 1.277], [-2.085, 6.019, 1.277], [-6.256, -1.204, 1.277], [-8.341, 2.408, 1.277], [-2.085, -1.204, 1.277], [-4.17, 2.408, 1.277], [-6.256, 6.019, 1.277], [-6.256, -3.612, 2.112], [-8.341, 0.0, 2.112], [-4.17, 0.0, 2.112], [-6.256, 3.612, 2.112], [0.0, 0.0, 2.112], [-2.085, 3.612, 2.112], [-4.17, 7.223, 2.112], [-6.256, -3.612, 4.666], [-8.341, 0.0, 4.666], [-4.17, 0.0, 4.666], [-6.256, 3.612, 4.666], [0.0, 0.0, 4.666], [-2.085, 3.612, 4.666], [-4.17, 7.223, 4.666], [-8.341, -4.816, 5.5], [-2.085, 6.019, 5.5], [-6.256, -1.204, 5.5], [-8.341, 2.408, 5.5], [-2.085, -1.204, 5.5], [-4.17, 2.408, 5.5], [-6.256, 6.019, 5.5], [-6.165, -1.128, 8.001], [-8.482, 2.531, 8.048], [-1.874, -1.225, 8.056], [-8.498, -4.873, 8.099], [-6.224, 6.19, 8.157], [-1.801, 5.86, 8.131], [-4.444, 2.25, 8.231], [-6.498, -3.509, 8.632], [-6.464, 3.758, 8.793], [-3.813, 7.213, 8.712], [-8.169, 0.178, 8.809], [-2.325, 3.445, 8.864], [-3.997, -0.31, 8.951], [-8.338, -7.149, 9.238], [-6.27, 6.429, 10.7], [-5.158, 1.876, 11.226], [-6.238, -3.252, 11.188], [-3.933, 6.75, 11.244], [-8.919, -2.098, 11.445], [-7.666, 0.325, 11.312], [-2.668, 3.338, 11.474], [-3.621, -0.334, 11.506], [-6.68, 4.152, 11.523], [-8.241, -7.132, 11.76], [-3.718, 8.979, 12.657], [-2.024, 1.324, 12.708], [-8.296, 2.248, 12.751], [-6.722, -5.206, 13.092], [-5.762, -1.14, 13.142], [-4.337, 4.875, 13.197], [-8.081, -2.76, 13.964], [-5.836, 1.58, 13.938], [-1.348, 3.103, 15.497], [-3.396, -2.889, 15.547], [-2.236, 0.109, 15.589], [-2.232, 8.596, 15.624], [-8.686, -1.037, 15.717], [-7.564, 2.102, 15.707], [-4.387, 2.58, 15.708], [-6.585, 5.072, 15.833], [-6.482, -3.33, 15.926], [-5.407, -0.405, 17.487], [-7.522, -6.433, 17.402], [-3.406, 5.562, 17.364], [-8.889, 0.786, 18.144], [-2.653, 1.922, 18.106], [-4.664, -3.954, 18.232], [-8.26, -2.827, 18.788], [-1.924, -1.635, 18.767], [-6.125, 3.19, 18.804], [-4.062, 0.735, 20.684], [-6.139, -5.241, 20.623], [-1.965, 6.795, 20.656], [-5.07, -2.206, 20.735], [-9.258, 2.605, 20.66], [-3.008, 3.783, 20.601], [-7.16, 0.18, 20.674], [-0.908, 1.364, 20.599], [-5.042, 6.193, 20.675], [-8.251, -2.77, 22.459], [-1.899, -1.639, 22.671], [-6.16, 3.16, 22.517], [-8.887, 0.848, 23.194], [-2.664, 1.902, 23.091], [-4.674, -4.101, 23.159], [-5.435, -0.433, 23.936], [-7.548, -6.383, 23.674], [-3.412, 5.508, 23.727]]}, "structure_relaxed_in_r2scan": {"lattice_angstrom": [[-2.085, 10.835, 0.0], [-8.341, -7.223, 0.0], [-1.134, -4.096, 42.428]], "species": ["Mg", "Mg", "Mg", "Cd", "Mg", "Mg", "Mg", "Mg", "S", "Mg", "S", "S", "S", "S", "Mg", "Ca", "Ca", "Cd", "Mg", "Ca", "Mg", "Cd", "Mg", "S", "S", "S", "S", "Cd", "Cd", "Cd", "Cd", "Ca", "Ca", "S", "S", "S", "S", "S", "S", "S", "Cd", "Cd", "Cd", "Cd", "Cd", "Cd", "Cd", "S", "S", "S", "S", "S", "S", "S", "Cd", "Cd", "Cd", "Cd", "Cd", "Cd", "Cd", "S", "S", "S", "S", "S", "S", "S", "Cd", "Cd", "Cd", "Cd", "Cd", "Cd", "Cd", "S", "S", "S", "S", "S", "S", "S", "Cd", "Cd", "Cd", "Cd", "Cd", "Cd", "Cd", "S", "S", "S", "S", "S", "S", "S", "Cd", "Cd", "Cd", "Cd", "Cd", "Cd", "Cd", "S", "S", "S", "S", "S", "S", "S", "Cd", "Cd", "Cd", "Cd", "Cd", "Cd", "Cd", "Mg", "Ca", "S", "S", "Ca", "S", "S", "S", "S", "S", "Ca", "Mg", "Mg", "Ca", "Ca", "Ca", "S", "S", "Mg", "Mg", "Mg", "Mg", "Mg", "Mg", "Mg", "Mg", "Mg", "Ca", "Ca", "Ca", "Mg", "Mg", "Mg", "Ca", "Ca", "Ca", "Mg", "Mg", "Mg", "Mg", "Mg", "Mg", "Mg", "Mg", "Mg", "Ca", "Ca", "Ca", "Mg", "Mg", "Mg", "Ca", "Ca", "Ca"], "cartesian_positions_angstrom": [[-5.61, 0.734, -17.242], [-8.598, 0.196, -17.123], [-3.478, 6.546, -16.981], [-7.15, -4.757, -16.862], [-7.982, 3.149, -16.806], [-6.399, 5.858, -16.56], [-2.839, -1.283, -16.449], [-9.141, -2.855, -16.306], [-3.218, 4.154, -15.88], [-0.436, 0.441, -15.79], [-4.526, 0.197, -15.17], [-5.054, 7.395, -15.042], [-8.244, -0.906, -14.934], [-6.557, 3.698, -14.88], [-2.975, 2.058, -14.461], [-5.691, -2.268, -14.446], [-2.09, 8.09, -14.279], [-8.28, -4.572, -13.783], [-6.14, 1.355, -13.674], [-4.577, 5.008, -13.499], [-8.57, 3.968, -13.514], [-1.152, 0.092, -13.054], [-8.41, -0.989, -12.444], [-8.33, 1.742, -12.382], [-4.275, 2.482, -12.329], [-2.513, 6.31, -12.17], [-6.005, -0.905, -12.094], [-6.236, -4.329, -11.684], [-1.594, 3.476, -11.621], [-5.522, 7.301, -11.281], [-3.329, -0.652, -11.438], [-2.14, 8.508, -10.533], [-6.218, 1.37, -10.49], [-6.264, -3.661, -9.015], [-2.115, 10.819, -9.003], [-2.024, 3.609, -9.004], [-8.354, 0.1, -8.977], [-6.246, 3.635, -8.925], [-4.247, 0.081, -8.899], [-4.113, 7.306, -8.817], [-8.324, -4.838, -8.069], [-6.272, 6.038, -8.053], [-6.294, -1.298, -8.067], [-2.051, 5.954, -8.04], [-4.11, 2.541, -8.023], [-2.123, -1.083, -7.995], [-8.36, 2.556, -7.985], [-8.341, -4.816, -5.5], [-2.085, 6.019, -5.5], [-6.256, -1.204, -5.5], [-8.341, 2.408, -5.5], [-2.085, -1.204, -5.5], [-4.17, 2.408, -5.5], [-6.256, 6.019, -5.5], [-6.256, -3.612, -4.666], [-8.341, 0.0, -4.666], [-4.17, 0.0, -4.666], [-6.256, 3.612, -4.666], [0.0, 0.0, -4.666], [-2.085, 3.612, -4.666], [-4.17, 7.223, -4.666], [-6.256, -3.612, -2.112], [-8.341, 0.0, -2.112], [-4.17, 0.0, -2.112], [-6.256, 3.612, -2.112], [0.0, 0.0, -2.112], [-2.085, 3.612, -2.112], [-4.17, 7.223, -2.112], [-8.341, -4.816, -1.277], [-2.085, 6.019, -1.277], [-6.256, -1.204, -1.277], [-8.341, 2.408, -1.277], [-2.085, -1.204, -1.277], [-4.17, 2.408, -1.277], [-6.256, 6.019, -1.277], [-8.341, -4.816, 1.277], [-2.085, 6.019, 1.277], [-6.256, -1.204, 1.277], [-8.341, 2.408, 1.277], [-2.085, -1.204, 1.277], [-4.17, 2.408, 1.277], [-6.256, 6.019, 1.277], [-6.256, -3.612, 2.112], [-8.341, 0.0, 2.112], [-4.17, 0.0, 2.112], [-6.256, 3.612, 2.112], [0.0, 0.0, 2.112], [-2.085, 3.612, 2.112], [-4.17, 7.223, 2.112], [-6.256, -3.612, 4.666], [-8.341, 0.0, 4.666], [-4.17, 0.0, 4.666], [-6.256, 3.612, 4.666], [0.0, 0.0, 4.666], [-2.085, 3.612, 4.666], [-4.17, 7.223, 4.666], [-8.341, -4.816, 5.5], [-2.085, 6.019, 5.5], [-6.256, -1.204, 5.5], [-8.341, 2.408, 5.5], [-2.085, -1.204, 5.5], [-4.17, 2.408, 5.5], [-6.256, 6.019, 5.5], [-6.167, -1.125, 7.996], [-8.464, 2.537, 8.037], [-1.875, -1.237, 8.044], [-8.504, -4.863, 8.081], [-6.222, 6.2, 8.152], [-1.791, 5.851, 8.119], [-4.444, 2.248, 8.214], [-6.492, -3.513, 8.638], [-6.452, 3.767, 8.836], [-3.809, 7.197, 8.724], [-8.171, 0.189, 8.829], [-2.337, 3.441, 8.906], [-3.988, -0.296, 8.964], [-8.336, -7.144, 9.219], [-6.268, 6.448, 10.73], [-5.161, 1.873, 11.244], [-6.262, -3.26, 11.185], [-3.928, 6.773, 11.249], [-8.901, -2.086, 11.453], [-7.655, 0.348, 11.319], [-2.651, 3.338, 11.495], [-3.618, -0.331, 11.516], [-6.664, 4.164, 11.537], [-8.245, -7.138, 11.743], [-3.72, 8.984, 12.696], [-2.029, 1.324, 12.757], [-8.282, 2.256, 12.787], [-6.746, -5.216, 13.099], [-5.754, -1.138, 13.146], [-4.312, 4.883, 13.212], [-8.059, -2.758, 13.948], [-5.838, 1.576, 13.932], [-1.345, 3.123, 15.523], [-3.372, -2.863, 15.573], [-2.268, 0.098, 15.638], [-2.246, 8.586, 15.665], [-8.712, -1.063, 15.728], [-7.567, 2.107, 15.72], [-4.411, 2.583, 15.729], [-6.586, 5.073, 15.824], [-6.48, -3.322, 15.921], [-5.415, -0.408, 17.524], [-7.526, -6.446, 17.398], [-3.421, 5.56, 17.359], [-8.898, 0.793, 18.156], [-2.67, 1.911, 18.123], [-4.655, -3.951, 18.233], [-8.273, -2.832, 18.773], [-1.924, -1.644, 18.761], [-6.141, 3.195, 18.804], [-4.058, 0.721, 20.7], [-6.154, -5.249, 20.599], [-1.966, 6.787, 20.641], [-5.062, -2.206, 20.749], [-9.262, 2.609, 20.674], [-3.018, 3.784, 20.597], [-7.146, 0.176, 20.661], [-0.905, 1.343, 20.591], [-5.037, 6.195, 20.678], [-8.259, -2.771, 22.44], [-1.881, -1.641, 22.66], [-6.168, 3.154, 22.529], [-8.863, 0.85, 23.198], [-2.665, 1.89, 23.095], [-4.688, -4.15, 23.152], [-5.43, -0.418, 23.911], [-7.544, -6.383, 23.66], [-3.424, 5.491, 23.728]]}}], "notes_on_the_results": {"notes": ["in cell 1 the two interfaces together are rich in the semiconductor's anions, as the search could choose among a face's endings and add atoms; a real contact with fewer to draw on could have another barrier", "at electron barriers under 0.18 eV the Fermi level is inside r²SCAN's own conduction band, whose electrons may hold the barrier up", "in its cell the two crystals have mixed, so the interface isn't abrupt: the barrier there is that of the mixed layer found, and not of the contact's own crystal and face, and the interface energy includes the heat of that reaction, as far as this thin cell and short search let it go", "the search could add or remove atoms at the chemical potentials given, as if from a reservoir, and the interface energy includes what that gained; had the two crystals been their only source, with pure elements left over, the same cells would give −1.66 J/m², or less if those elements reacted in turn", "the calculated gap is 0.2 to 0.4 eV narrower than the measured one"]}, "run_times": ["structure search with the learned potential PET-MAD (171 atoms): 1,218 s on 16 vCPUs (AMD EPYC).", "r²SCAN relaxation in our DFT code (171 atoms): 397 s on 16 vCPUs (Intel Xeon).", "r²SCAN single point in our DFT code (171 atoms): 414 s on 60 vCPUs (AMD EPYC)."]}